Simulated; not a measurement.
{"formula": "Li6Rh2O7", "space_group": "P-1", "property": "band gap", "method": {"name": "HSE06, without phonons or spin–orbit coupling", "program": "dft", "known_error": "In our one test on a magnet of a 4d or 5d metal HSE06's gap was about 2 eV wider than the measured one, and in 44 magnetic insulators of 3d metals it missed by 0.7 eV on average."}, "notes": ["The least direct gap is taken within one spin.", "HSE06's band edges were sought on its k-mesh, at points where the ground state's bands lie at or near their edges, and where its own levels pointed to a narrower gap. So a place that symmetry doesn't fix is usually taken from those bands, and is only rough.", "An atomic sphere holds only a third to three quarters of a 4d or 5d ion's spin.", "Coordinates of k are in the reciprocal axes of the conventional cell.", "The remaining notes are on the crystal's structure and ground state.", "r²SCAN can choose the wrong magnetic order, or give one to a crystal that really has none."], "caution": "Some of these results are doubtful; see the notes after them.", "structure": {"cell": {"a": 5.02, "b": 5.113, "c": 5.857, "alpha": 73.42, "beta": 88.79, "gamma": 76.95}, "sites": [["Li", "2i", 0.1434, 0.2928, 0.1755], ["Li", "2i", 0.1463, 0.3109, 0.6759], ["Li", "2i", 0.4172, 0.7272, 0.5586], ["Rh", "2i", 0.3597, 0.7615, 0.0645], ["O", "1a", 0, 0, 0], ["O", "2i", 0.2369, 0.5319, 0.3649], ["O", "2i", 0.2732, 0.5076, 0.8791], ["O", "2i", 0.4951, -0.0034, 0.2385]], "relaxed_in": "r²SCAN", "starting_structure": "a calculated one from the Open Quantum Materials Database"}, "values": {"band_gap_eV": 1.3, "gap_type": "indirect", "valence_top_at": "zone-boundary point k = (0, 0, 0.5)", "conduction_bottom_at": "near k = (0.25, 0.5, 0.5)", "least_direct_gap_eV": 1.41, "least_direct_gap_at": "near k = (0, 0.25, −0.33)", "sizes_of_the_largest_moments_within_atomic_spheres_μB": {"Rh": 0.55, "O": 0.34}}, "ground_state": {"method": "r²SCAN", "program": "dft", "energy_above_hull_meV_per_atom": 23, "band_gap_eV": 0.13, "magnetic_order": "ferromagnetic", "kind_of_order_is_decided_in_this_method": false}, "notes_on_the_results": {"notes": ["Both edges belong to the minority spin.", "HSE06's state is the lower of two that were found with the d or f orbitals filled differently, by 7 meV per atom.", "HSE06 can hold up moments and open a false gap in a compound of a 4d or 5d metal that is really a metal, as many ruthenates and molybdates are.", "The remaining notes are on the crystal's structure and ground state.", "The magnetic order is undecided, since the lowest states are too close to rank with confidence.", "The ground state leaves out spin–orbit coupling, which is strong on Rh, and can change or remove the moments, and with them the order and any gap."]}, "run_times": {"this_property": ["HSE06 single point with band energies, 3 runs (15 atoms, 48 k-points, spin-polarised): from 28 s to 75 s (both of those: bands at 6 k-points) on 16 vCPUs, summing to 2.2 min.", "PBEsol+U single point, 6 runs (15 atoms, 18 k-points, spin-polarised): 4 to 10 s each on 4 vCPUs, summing to 43 s.", "PBEsol+U search for the lowest filling of the orbitals (15 atoms, 18 k-points, spin-polarised, light settings): 77 s on 4 vCPUs (Intel Xeon).", "Together these used 43 vCPU-minutes."]}}